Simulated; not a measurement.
{"formula": "Ca2MgRu2", "space_group": "Immm", "property": "electric field gradients and quadrupole couplings", "method": {"name": "r²SCAN", "program": "dft", "known_error": "In our tests on 74 crystals, 83 quadrupole couplings of various elements lay typically 10% from the measured ones, and within 25% four times in five, though small ones can be far off."}, "notes": ["The gradients are for atoms at rest. Vzz is the tensor's principal value of largest size. A coupling is the size of eQVzz/h, for the isotope's tabulated quadrupole moment Q (Stone, IAEA, INDC(NDS)-0833, 2021)."], "caution": "Some of these results are doubtful; see the notes after them.", "values": {"sites": {"Ca": {"Vzz_1e21_V_per_m2": -3.07, "asymmetry": 0.87, "isotope": "43Ca", "quadrupole_coupling_size_MHz": 3.03, "highest_NQR_line_MHz": 0.596}, "Mg": {"Vzz_1e21_V_per_m2": -3.48, "asymmetry": 0.42, "Vzz_axis": "along a", "isotope": "25Mg", "quadrupole_coupling_size_MHz": 16.7, "highest_NQR_line_MHz": 4.86}, "Ru": {"Vzz_1e21_V_per_m2": 19.0, "asymmetry": 0.05, "isotope": "101Ru", "quadrupole_coupling_size_MHz": 212, "highest_NQR_line_MHz": 63.5}}}, "structure": {"cell": {"a": 4.689, "b": 4.959, "c": 9.393}, "sites": [["Ca", "4i", 0, 0, 0.2994], ["Mg", "2b", 0, 0.5, 0.5], ["Ru", "4g", 0, 0.2585, 0]], "relaxed_in": "r²SCAN", "starting_structure": "a calculated one from the Alexandria database"}, "ground_state": {"method": "r²SCAN", "program": "dft", "energy_above_hull_meV_per_atom": 68, "magnetic_order": "none"}, "notes_on_the_results": {"notes": ["At Ca and Ru, a coarser mesh of k-points may change the gradient by up to a quarter, or by 0.04 × 10²¹ V/m² where it is small.", "Where the asymmetry is near 1, Vzz's sign and axis say little."]}, "run_times": {"this_property": ["r²SCAN single point with electric field gradients (5 atoms, 3,888 k-points): 10 s on 16 vCPUs (AMD EPYC).", "r²SCAN single point with electric field gradients (5 atoms, 2,000 k-points): 38 s on 4 vCPUs (Intel Xeon).", "Together these used 5.2 vCPU-minutes."]}}